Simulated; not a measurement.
{"material": "amorphous SiO₂/largely crystalline HfO₂ with an oxide layer of 75% Ti and 25% Eu", "family": "dipole layers between amorphous silica and largely crystalline hafnia", "design": {"dopant": "Eu", "codopant": "Ti", "share": 75}, "added_cations_1e14_per_cm2": {"Eu": 1.81, "Ti": 5.44}, "method": "Learned potentials made this structure. NEP89 quenched the two films, and PET-MAD relaxed them, and then, with every mass set to 25 u, melted the middle of the stack at 5000 K, held it at 3200 K for 4.5 ps, cooled it to 1400 K in 9 ps and then to 100 K, and relaxed it. r²SCAN in VASP at 420 eV (PAW, Γ point, dipole correction) then relaxed it for up to 12 steps, towards 0.12 eV/Å. Atoms tagged 0 stayed where the potentials put them, and those tagged 2 moved as one body. A threshold shift is the vacuum step of a blank, which is the same stack with a layer of HfO₂, less this stack's. The learned potential is poor for open 4f shells, so it melted Y in place of Eu, and only the DFT relaxation tells the two apart. There Eu is trivalent, with its 4f electrons held in the core, so their levels are left out of the gap. Our DFT code has no PAW file of Eu, Gd or Yb with 4f in the core, so VASP calculated these cells. The undoped ones are our DFT code's.", "check_against_measurements": "This method missed its check: for six elements, differences between mean shifts were 0.32 V off, where 0.25 was allowed and predicting no change gives 0.44. That supports a large change's direction, and not its size. The other quantities are unchecked. No measured shift was compared for Eu. Measured with Ti alone, in other stacks: about +0.25 V for 1 nm of its oxide (Maeng et al., Applied Physics Letters 96, 082905, 2010).", "limits": "There is no silicon channel, gate metal or fixed charge, and the layer was put at the interface by hand. The potentials have no explicit long-range electrostatics. PET-MAD's energies favour large dipoles more than r²SCAN's do, so it probably exaggerates differences between layers. The slab's free faces can set its gap. The melt's height is fixed by an assumed volume for each oxide, which the added thickness mostly repeats.", "note": "This is one small glass. Its step scatters from glass to glass by 0.6 to 1.2 V, depending on the layer, so only the mean of many is a prediction. A state's shares are of its weight inside VASP's PAW spheres, and another division would give other shares.", "zero_of_the_shifts": "The blank only adds HfO₂ to HfO₂, which should shift nothing, yet its vacuum step lies 0.26 ± 0.05 V from that of the stack with no layer, for an unknown cause. So the zero of these shifts is unsure by about that much, and those from the blank were mostly more negative than the measured ones. This layer's mean shift is negative from the blank and positive from the stack with no layer, so the calculation doesn't show which way it moves a threshold.", "threshold_shift_of_all_cells_V": {"mean": -0.197, "standard_error": 0.057, "cells": 125, "mean_from_the_stack_with_no_layer": 0.061}, "r2SCAN": {"vacuum_step_hafnia_less_silica_eV": -1.659, "slab_gap_eV": 3.38, "highest_filled_state_shares": {"O": 0.91, "Si": 0.0, "Hf": 0.07, "Ti": 0.01, "Eu": 0.01}, "lowest_empty_state_shares": {"O": 0.06, "Si": 0.0, "Hf": 0.03, "Ti": 0.9, "Eu": 0.01}, "threshold_shift_V": 0.071, "largest_force_left_eV_per_angstrom": 0.273, "dopants": {"Eu": {"effective_coordination_number": 5.58, "oxygen_bond_angstrom": 2.364, "share_of_its_oxygens_on_Si": 0.0, "share_of_its_oxygens_on_Hf": 0.69}, "Ti": {"effective_coordination_number": 4.2, "oxygen_bond_angstrom": 1.866, "share_of_its_oxygens_on_Si": 0.17, "share_of_its_oxygens_on_Hf": 0.57}}, "Si_O_Si_bridges": 46, "oxygens_on_one_Si": 4, "O_O_bonds": 0}, "structure_from_the_learned_potentials": {"cell_angstrom": [10.5, 10.5, 29.0], "elements": "O Si O O Si O O O O O O O Si Si O O Si Si O O Si O O O O O O Si Si O Si Si O Si Si Si O Si O O O Si Si O O O O O Si Si O O Si Si O O O O O O Si O O O O Si O O O O Si O O O O Hf O O Hf O O O O O O O Hf O O O O O O Hf O O O O Hf O O O Hf Hf O O Hf Hf O O O O O O O O Hf O Hf O Hf Hf O Hf O Hf O Hf O Hf Hf O Hf O O Hf O Hf Hf O O Hf O Hf O O O O O O Ti O O Eu O O O O Ti Ti O Ti Eu Ti O Ti O", "tags": "11101010001001110000010010011111101100010101111100010010000101001011001012222211221111222121212211221211112221111112122212222121211121212221121111111111111111111111111", "positions_angstrom": [[2.026, 5.457, 10.014], [2.015, 8.02, 11.944], [9.299, 2.321, 11.926], [10.174, 3.996, 5.207], [5.8, 1.572, 11.673], [6.128, 1.006, 5.685], [5.517, 1.512, 10.075], [4.032, 7.667, 8.308], [0.287, 7.834, 7.523], [8.171, 8.088, 7.873], [4.785, 0.498, 12.456], [9.475, 1.37, 5.598], [5.433, 10.312, 6.579], [3.19, 4.387, 9.522], [9.855, 8.371, 9.82], [9.442, 10.283, 11.431], [9.619, 8.668, 8.273], [2.504, 10.096, 6.841], [2.319, 4.42, 5.586], [2.261, 8.677, 6.039], [0.765, 8.012, 5.979], [6.852, 7.159, 9.885], [1.303, 0.606, 6.468], [10.314, 9.224, 5.368], [5.745, 8.338, 12.108], [5.412, 8.695, 6.262], [7.575, 3.194, 5.509], [3.327, 5.903, 13.709], [4.55, 9.448, 11.869], [4.618, 4.685, 10.243], [6.854, 7.268, 11.5], [8.558, 1.097, 11.194], [10.242, 4.104, 9.774], [4.936, 7.294, 7.004], [5.256, 4.62, 11.743], [1.093, 4.246, 10.668], [6.409, 2.52, 7.811], [6.594, 1.3, 8.873], [6.242, 6.45, 7.451], [2.3, 3.152, 10.218], [8.523, 5.543, 8.431], [9.613, 8.689, 11.38], [10.264, 0.127, 6.252], [8.062, 1.264, 9.616], [0.607, 4.324, 12.202], [3.128, 9.068, 12.55], [6.41, 5.753, 11.933], [3.429, 0.5, 15.513], [9.132, 2.937, 5.916], [0.816, 5.0, 5.839], [6.099, 10.469, 8.062], [2.273, 8.035, 10.341], [6.217, 2.586, 6.186], [9.75, 4.507, 8.305], [2.314, 6.644, 12.694], [9.269, 3.171, 7.52], [0.504, 5.069, 7.437], [4.152, 6.164, 6.128], [0.719, 6.55, 5.275], [4.4, 9.476, 10.259], [3.755, 4.588, 6.358], [4.106, 4.79, 12.848], [2.544, 9.824, 8.433], [3.454, 4.271, 7.922], [0.459, 8.358, 12.211], [7.463, 6.754, 8.444], [5.82, 3.136, 12.019], [7.187, 0.835, 11.997], [3.888, 0.28, 6.438], [4.923, 3.544, 5.86], [3.312, 8.717, 9.321], [9.679, 10.195, 7.715], [1.414, 4.099, 19.586], [2.747, 2.462, 21.773], [0.022, 2.454, 21.968], [4.152, 7.703, 22.263], [2.78, 0.705, 23.724], [8.031, 0.706, 23.724], [10.389, 4.102, 18.24], [6.616, 4.512, 19.564], [0.015, 5.95, 21.972], [8.025, 4.205, 23.738], [9.124, 5.969, 18.083], [0.509, 2.084, 18.07], [0.808, 0.243, 16.05], [2.477, 5.196, 14.878], [9.398, 4.201, 22.263], [2.775, 4.202, 23.733], [0.341, 0.699, 23.782], [1.29, 6.168, 17.973], [2.739, 5.948, 21.776], [5.891, 9.49, 14.699], [7.989, 5.948, 21.778], [7.943, 5.924, 19.748], [7.998, 2.464, 21.777], [0.022, 9.449, 21.964], [6.262, 7.246, 16.726], [3.802, 9.153, 17.759], [1.489, 2.453, 23.355], [8.028, 7.701, 23.728], [9.176, 7.712, 20.151], [5.587, 7.708, 23.793], [5.154, 7.774, 18.365], [7.433, 2.478, 15.922], [9.097, 9.253, 18.065], [9.18, 4.198, 20.156], [4.151, 4.205, 22.262], [6.74, 2.456, 23.36], [5.268, 9.453, 21.971], [8.561, 3.174, 17.869], [8.592, 0.771, 19.9], [0.745, 4.205, 16.471], [6.722, 7.494, 19.598], [3.929, 4.266, 20.113], [6.074, 9.767, 18.76], [0.337, 7.702, 23.788], [5.075, 4.075, 18.269], [5.591, 0.705, 23.785], [9.403, 7.699, 22.26], [5.584, 4.205, 23.792], [7.825, 9.394, 19.617], [4.157, 0.706, 22.259], [2.776, 7.701, 23.73], [6.735, 5.954, 23.363], [5.272, 2.457, 21.97], [7.759, 2.635, 19.626], [5.265, 5.956, 21.977], [2.39, 9.566, 19.666], [2.746, 9.452, 21.775], [2.663, 5.903, 19.645], [10.467, 7.668, 18.549], [5.953, 2.184, 18.933], [1.488, 9.449, 23.355], [1.371, 7.69, 19.973], [7.998, 9.452, 21.776], [2.245, 2.156, 19.585], [0.334, 4.2, 23.789], [9.408, 0.701, 22.258], [6.738, 9.453, 23.357], [3.91, 0.683, 20.124], [5.904, 1.06, 16.555], [1.484, 5.949, 23.359], [3.913, 7.705, 20.081], [4.706, 0.724, 18.144], [2.075, 7.959, 15.877], [4.382, 6.922, 14.379], [8.337, 7.823, 11.907], [3.597, 2.796, 17.789], [4.153, 5.942, 18.149], [8.67, 3.722, 14.754], [1.296, 6.094, 16.02], [6.386, 4.101, 16.64], [8.796, 1.012, 16.478], [8.153, 5.685, 15.859], [0.712, 2.37, 14.19], [2.629, 0.648, 18.078], [6.316, 1.956, 14.336], [1.227, 0.584, 20.231], [5.921, 7.674, 14.937], [10.038, 3.259, 13.331], [10.179, 6.56, 15.613], [2.315, 9.6, 16.478], [1.848, 2.27, 16.068], [5.222, 0.62, 14.86], [7.304, 6.829, 14.313], [10.112, 0.392, 17.43], [1.07, 9.263, 18.007]]}, "structure_after_r2SCAN": {"cell_angstrom": [10.5, 10.5, 29.0], "elements": "O Si O O Si O O O O O O O Si Si O O Si Si O O Si O O O O O O Si Si O Si Si O Si Si Si O Si O O O Si Si O O O O O Si Si O O Si Si O O O O O O Si O O O O Si O O O O Si O O O O Hf O O Hf O O O O O O O Hf O O O O O O Hf O O O O Hf O O O Hf Hf O O Hf Hf O O O O O O O O Hf O Hf O Hf Hf O Hf O Hf O Hf O Hf Hf O Hf O O Hf O Hf Hf O O Hf O Hf O O O O O O Ti O O Eu O O O O Ti Ti O Ti Eu Ti O Ti O", "tags": "11101010001001110000010010011111101100010101111100010010000101001011001012222211221111222121212211221211112221111112122212222121211121212221121111111111111111111111111", "positions_angstrom": [[2.038, 5.454, 10.007], [2.039, 7.983, 11.947], [9.278, 2.322, 11.844], [10.174, 3.996, 5.207], [5.834, 1.55, 11.678], [6.128, 1.006, 5.685], [5.53, 1.506, 10.085], [4.032, 7.667, 8.308], [0.287, 7.834, 7.523], [8.171, 8.088, 7.873], [4.807, 0.481, 12.459], [9.475, 1.37, 5.598], [5.433, 10.312, 6.579], [3.195, 4.371, 9.518], [9.864, 8.363, 9.818], [9.481, 10.262, 11.433], [9.619, 8.668, 8.273], [2.504, 10.096, 6.841], [2.319, 4.42, 5.586], [2.261, 8.677, 6.039], [0.765, 8.012, 5.979], [6.849, 7.14, 9.888], [1.303, 0.606, 6.468], [10.314, 9.224, 5.368], [5.756, 8.338, 12.095], [5.412, 8.695, 6.262], [7.575, 3.194, 5.509], [3.344, 5.817, 13.713], [4.556, 9.435, 11.861], [4.619, 4.648, 10.252], [6.854, 7.258, 11.5], [8.574, 1.053, 11.156], [10.243, 4.104, 9.771], [4.936, 7.294, 7.004], [5.263, 4.58, 11.746], [1.093, 4.247, 10.653], [6.409, 2.52, 7.811], [6.594, 1.3, 8.873], [6.242, 6.45, 7.451], [2.291, 3.143, 10.22], [8.523, 5.543, 8.431], [9.634, 8.664, 11.377], [10.264, 0.127, 6.252], [8.07, 1.223, 9.59], [0.591, 4.367, 12.184], [3.14, 9.046, 12.554], [6.376, 5.755, 11.951], [3.462, 0.566, 15.422], [9.132, 2.937, 5.916], [0.816, 5.0, 5.839], [6.099, 10.469, 8.062], [2.295, 8.013, 10.348], [6.217, 2.586, 6.186], [9.75, 4.507, 8.305], [2.361, 6.609, 12.704], [9.269, 3.171, 7.52], [0.504, 5.069, 7.437], [4.152, 6.164, 6.128], [0.719, 6.55, 5.275], [4.396, 9.479, 10.257], [3.755, 4.588, 6.358], [4.086, 4.673, 12.849], [2.544, 9.824, 8.433], [3.454, 4.271, 7.922], [0.472, 8.291, 12.213], [7.463, 6.754, 8.444], [5.891, 3.119, 12.004], [7.207, 0.771, 11.964], [3.888, 0.28, 6.438], [4.923, 3.544, 5.86], [3.313, 8.716, 9.317], [9.679, 10.195, 7.715], [1.426, 4.08, 19.443], [2.726, 2.438, 21.663], [0.001, 2.43, 21.858], [4.131, 7.679, 22.153], [2.759, 0.681, 23.614], [8.01, 0.682, 23.614], [10.336, 4.012, 18.189], [6.639, 4.482, 19.47], [-0.006, 5.926, 21.862], [8.004, 4.18, 23.629], [9.17, 5.854, 18.085], [0.556, 2.082, 17.91], [0.881, 0.276, 15.906], [2.461, 5.145, 14.896], [9.378, 4.177, 22.153], [2.755, 4.178, 23.624], [0.32, 0.675, 23.673], [1.483, 6.21, 17.874], [2.718, 5.924, 21.666], [5.87, 9.434, 14.699], [7.968, 5.924, 21.668], [7.944, 5.91, 19.674], [7.977, 2.44, 21.668], [0.001, 9.424, 21.854], [6.323, 7.194, 16.703], [3.86, 9.131, 17.632], [1.468, 2.429, 23.246], [8.007, 7.677, 23.619], [9.187, 7.685, 20.012], [5.566, 7.684, 23.683], [5.17, 7.755, 18.3], [7.443, 2.46, 15.848], [9.12, 9.27, 17.971], [9.166, 4.143, 20.066], [4.131, 4.181, 22.153], [6.719, 2.432, 23.25], [5.247, 9.429, 21.861], [8.552, 3.053, 17.802], [8.578, 0.74, 19.845], [0.485, 4.377, 16.352], [6.734, 7.474, 19.519], [3.93, 4.242, 20.031], [6.097, 9.742, 18.686], [0.316, 7.678, 23.678], [5.102, 4.043, 18.207], [5.57, 0.681, 23.676], [9.382, 7.675, 22.15], [5.564, 4.18, 23.682], [7.854, 9.363, 19.524], [4.136, 0.682, 22.149], [2.755, 7.677, 23.62], [6.714, 5.93, 23.253], [5.252, 2.433, 21.86], [7.731, 2.59, 19.564], [5.244, 5.932, 21.867], [2.344, 9.526, 19.554], [2.725, 9.428, 21.665], [2.695, 5.89, 19.554], [10.444, 7.633, 18.311], [5.933, 2.156, 18.883], [1.467, 9.425, 23.245], [1.341, 7.679, 19.805], [7.977, 9.428, 21.666], [2.262, 2.134, 19.473], [0.313, 4.176, 23.679], [9.388, 0.677, 22.148], [6.717, 9.429, 23.247], [3.894, 0.665, 20.027], [5.928, 1.074, 16.503], [1.463, 5.924, 23.25], [3.904, 7.692, 19.983], [4.73, 0.68, 18.085], [2.216, 7.967, 15.714], [4.466, 6.781, 14.354], [8.346, 7.806, 11.891], [3.593, 2.786, 17.745], [4.222, 5.916, 18.099], [8.663, 3.708, 14.667], [1.342, 6.233, 16.037], [6.422, 4.065, 16.601], [8.831, 0.991, 16.297], [8.298, 5.686, 15.836], [0.685, 2.362, 14.076], [2.656, 0.598, 17.975], [6.358, 1.927, 14.261], [1.211, 0.561, 20.082], [5.969, 7.612, 14.926], [9.99, 3.27, 13.246], [10.215, 7.036, 16.125], [2.378, 9.641, 16.363], [1.87, 2.402, 15.923], [5.249, 0.596, 14.802], [7.409, 6.853, 14.278], [10.149, 0.37, 17.268], [1.098, 9.229, 17.829]]}, "run_times": ["melt and quench of 2 cells with the learned potential PET-MAD, 64 runs (167 atoms): 2,162 to 5,588 s each on 4 vCPUs (AMD EPYC, Intel Xeon).", "r²SCAN relaxation in VASP, 128 runs (167 atoms): 905 to 18,581 s each on 16 vCPUs (AMD EPYC, Intel Xeon).", "HSE06 single point in VASP, 4 runs (167 atoms): 1,545 to 2,309 s each on 16 vCPUs (AMD EPYC)."]}